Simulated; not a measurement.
{"title": "Later ligand exchange, on hydroxylated α-Al₂O₃(0001), with 15.3 bridging OH per nm²: first Zr(NMe₂)₄ binds at O–H and loses NMe₂ as HNMe₂; and in this step the grafted group loses NMe₂ as HNMe₂ to another O–H", "sort": "later ligand exchange", "process": "Steps of this sort occur in a precursor's half-cycle of atomic layer deposition. These molecules and this surface are one of many combinations that were calculated for comparison, and need not be a working process.", "equation": "O–H* + O–Zr(NMe₂)₃* → (O)₂Zr(NMe₂)₂* + HNMe₂", "notation": "A star marks what is bound to the surface. The atoms before a grafted atom count the surface's hydrogens that its ligands have taken, and it may be bonded to more. NMe₂ is dimethylamido.", "surface": "hydroxylated α-Al₂O₃(0001), with 15.3 bridging OH per nm², carrying the product of O–H* + Zr(NMe₂)₄ → O–Zr(NMe₂)₃* + HNMe₂. Its Zr atom is bonded to one O and two OH of the face's own", "molecules": ["Zr(NMe₂)₄, tetrakis(dimethylamido)zirconium (TDMAZ)", "HNMe₂, dimethylamine"], "series": [{"series": "on several surfaces: first Zr(NMe₂)₄ binds at X–H and loses NMe₂ as HNMe₂; and in this step the grafted group loses NMe₂ as HNMe₂ to another X–H", "what_changes": "the surface", "here": "hydroxylated α-Al₂O₃(0001), with 15.3 bridging OH per nm²"}, {"series": "on hydroxylated α-Al₂O₃(0001), with 15.3 bridging OH per nm²: first M(NMe₂)₄ binds at O–H and loses NMe₂ as HNMe₂; and in this step the grafted group loses NMe₂ as HNMe₂ to another O–H", "what_changes": "the central atom M", "here": "Zr"}, {"series": "on hydroxylated α-Al₂O₃(0001), with 15.3 bridging OH per nm²: first ZrL₄ binds at O–H and loses L as HL; and in this step the grafted group loses L as HL to another O–H", "what_changes": "the ligand L", "here": "NMe₂"}, {"series": "on hydroxylated α-Al₂O₃(0001), with 15.3 bridging OH per nm²: first a precursor of Zr binds at O–H and loses NMe₂ as HNMe₂; and in this step the grafted group loses NMe₂ as HNMe₂ to another O–H", "what_changes": "the rest of the precursor", "here": "Zr(NMe₂)₄"}, {"series": "on hydroxylated α-Al₂O₃(0001), with 15.3 bridging OH per nm²: Zr(NMe₂)₄ loses one NMe₂ after another, the first as it arrives from the gas", "what_changes": "the number of ligands already lost", "here": 1}], "method": {"slab": "The slab was cut from the bulk crystal, with 4 Al–O₃–Al layers, of which the lowest is held. Each outer Al was replaced by three H. Its back is bare and relaxed. The cell has r²SCAN+rVV10's own lattice constants. For this record DFT relaxed all but the 35 held atoms of the slab's 181 (Al₄₉ZrC₆H₃₈N₃O₈₄), in a periodic cell of 12.58 by 12.58 Å at 120° (1.37 nm²) that is 25 Å high.", "dft": "Plane-wave PAW DFT in our DFT code, with a cutoff of 540 eV (around which the plane waves fade out), the Γ point alone, Gaussian smearing of 0.01 eV and a dipole correction. Each gas is one molecule in a box, at the same cutoff. Structures were converged on r²SCAN+rVV10's own forces, to 0.03 eV/Å unless a doubt says otherwise, by our optimiser, in which a learned potential only chooses the next point. Each energy is then a single point with a search for lower electronic states, magnetic ones included. The values in HSE06-D3(BJ), rev-vdW-DF2, RPBE and ωB97M-V are such single points on r²SCAN+rVV10's structures, and not those methods' own minima or saddles. RPBE has no dispersion term, so can put a state that dispersion binds, as it does a large adsorbed molecule, far too high.", "search": "Paths were searched with the potential PET-MAD (PET-MAD-S 1.6, learned from r²SCAN without spin), with D3(BJ) added. From 30 choices of reacting atoms it relaxed 215 poses with the bonds half made, tried to climb from 32 of them to saddles, and drove the bonds from 20 other starts, and found 40 paths, repeats included. The choices were of these sorts: at an OH bonded to two Al and one Zr, with that group's own hydrogen; at an OH bonded to two Al, with that group's own hydrogen; at an OH bonded to two Al and one Zr, with the proton of a neighbour, an OH bonded to two Al; at an OH bonded to two Al, with the proton of a neighbour, an OH bonded to two Al; at an OH bonded to two Al and one Zr, with the proton of a neighbour, an OH bonded to two Al and one Zr. A second learned potential made 192 further searches for saddles. 6 of the lowest paths were then tried in DFT. The record gives one that runs downhill from the gas if there is one, and otherwise the lowest, preferring those without side reactions. Each saddle has a negative curvature in DFT, and was followed down on both sides. A lower path, or another reaction altogether, may exist.", "zero_point_terms": "They are harmonic, from the vibrations of 18 atoms at and around the reacting bonds, with all the others held. Each is for r²SCAN+rVV10's own states, and needn't suit a method whose value is between others.", "warnings": "The optimiser's points go through the program's interface for dynamics, which can warn of a trajectory's energy whenever the search jumps to an unrelated structure. A real change of electronic state at a given structure shows against its single point, and is then listed as a doubt."}, "known_errors": ["This sort of step missed our check against measurements. Against 4 measured apparent activation energies, of silanes with silica's OH and of water with Al–CH₃, with zero-point terms added, r²SCAN+rVV10 was off by 0.27 eV on average (31% of their mean size), and too low in 2. On the same structures the error was 0.26 eV (30%) in HSE06-D3(BJ), 0.28 eV (33%) in rev-vdW-DF2, 0.48 eV (56%) in RPBE. Of 5 differences over 0.3 eV between those cases, r²SCAN+rVV10 had the right sign in 3, and was off by 0.45 eV (55%) on average. One reference was measured in supercritical CO₂, and one is our slope through two measured rates. No barrier of a metal precursor, or on a nitride, was checked. As a rough test of energies, one molecule's ligand exchanges in r²SCAN+rVV10 released this share of a whole cycle's measured heat, which includes the film's condensation: 72% for Al₂O₃.", "In 97 random steps of this kind, searched with one potential, a second search with twice the tries found a path more than 0.1 eV lower, or one with no barrier, in 16, where barriers averaged 0.9 eV. Three slower ones hadn't ended, and neither search can find a mechanism that wasn't among its routes.", "On our structures, mostly of non-metals, VASP's single points repeated 133 of r²SCAN+rVV10's barriers to 0.008 eV on average (1% of their mean size), and 159 reaction energies to 0.012 eV (1%). A finer k-mesh moved such values by under 0.01 eV on average (under 1%), and by 0.17 eV at most.", "Energies are electronic ones, extrapolated to no smearing, with no zero-point, thermal or entropy terms and no spin–orbit coupling. They hold for this slab and coverage, and the slab's size wasn't varied for this case."], "doubts": ["Some of these results are doubtful; see the notes after them."], "reacting_bonds": {"site_and_mechanism": "at an OH bonded to two Al and one Zr, with the proton of a neighbour, an OH bonded to two Al", "bonds_to_form": ["H134–N165"], "bonds_to_break": ["O113–H134"], "pairs_that_the_search_drew_together": ["H140–O113"], "bonds_free_to_break_or_stay": ["Zr154–N165", "O121–H140"]}, "outcome": "One saddle was found on the path. The path's largest rise is from the path's end to the products apart.", "values": [{"quantity": "barrier", "definition": "The energy of the saddle less that of the surface before the step. The path itself starts 0.14 eV above the latter, and no barrier between those two was calculated.", "eV": {"r²SCAN+rVV10": 0.15, "HSE06-D3(BJ)": 0.16, "rev-vdW-DF2": 0.11, "RPBE": 0.19, "ωB97M-V": 0.18}, "agreement": "The slab's 4 methods with dispersion span 0.07 eV, or 47% of r²SCAN+rVV10's value.", "zero_point_term_to_add_eV": {"r²SCAN+rVV10": -0.1}}, {"quantity": "reverse barrier", "definition": "The energy of the saddle less that of the path's end.", "eV": {"r²SCAN+rVV10": 0.25, "HSE06-D3(BJ)": 0.24, "rev-vdW-DF2": 0.28, "RPBE": 0.34, "ωB97M-V": 0.31}, "agreement": "The slab's 4 methods with dispersion span 0.07 eV, or 28% of r²SCAN+rVV10's value.", "zero_point_term_to_add_eV": {"r²SCAN+rVV10": -0.13}}, {"quantity": "largest rise", "definition": "Each method's own largest rise from one state to a later one, between the reactants and the products, among the states that it calculated. In r²SCAN+rVV10 it's from the path's end to the products apart.", "eV": {"r²SCAN+rVV10": 0.86, "HSE06-D3(BJ)": 0.77, "rev-vdW-DF2": 0.8, "RPBE": 0.19, "ωB97M-V": 0.87}, "agreement": "The slab's 4 methods with dispersion span 0.10 eV, or 12% of r²SCAN+rVV10's value.", "zero_point_term_to_add_eV": {"r²SCAN+rVV10": -0.06}}, {"quantity": "reaction energy", "definition": "The energy of the products apart less that of the surface before the step. It's negative where the step releases energy. The surface after was relaxed from this path's end, and may not be in its lowest form.", "eV": {"r²SCAN+rVV10": 0.76, "HSE06-D3(BJ)": 0.68, "rev-vdW-DF2": 0.63, "RPBE": -0.5, "ωB97M-V": 0.75}, "agreement": "The slab's 4 methods with dispersion agree on the sign, and span 0.13 eV, or 17% of r²SCAN+rVV10's value. RPBE, without dispersion, has the opposite sign to r²SCAN+rVV10.", "zero_point_term_to_add_eV": {"r²SCAN+rVV10": -0.02}}, {"quantity": "reaction energy to the lowest product found", "definition": "The same equation's energy, to the lowest product of a separate search over sites and conformers, which a learned potential proposed and DFT relaxed. No path to that product was calculated. This case's series take this value. Its route or site, before it relaxed: at an OH bonded to two Al, with that group's own hydrogen. In it O133 is bonded to Al107, Al105 and Zr154; Zr154 is bonded to O114, O133, N156, N174 and O122.", "eV": {"r²SCAN+rVV10": 0.25, "HSE06-D3(BJ)": 0.16, "rev-vdW-DF2": 0.16, "RPBE": -0.83, "ωB97M-V": 0.25}, "agreement": "The slab's 4 methods with dispersion agree on the sign, and span 0.09 eV, or 36% of r²SCAN+rVV10's value. RPBE, without dispersion, has the opposite sign to r²SCAN+rVV10."}, {"quantity": "reaction energy before anything leaves", "definition": "The energy of the path's end less that of the surface before the step.", "eV": {"r²SCAN+rVV10": -0.1, "HSE06-D3(BJ)": -0.08, "rev-vdW-DF2": -0.17, "RPBE": -0.16, "ωB97M-V": -0.13}, "agreement": "The slab's 4 methods with dispersion agree on the sign, and span 0.09 eV. RPBE, without dispersion, has the same sign as r²SCAN+rVV10.", "zero_point_term_to_add_eV": {"r²SCAN+rVV10": 0.03}}, {"quantity": "desorption energy of what leaves", "definition": "The energy of the products apart less that of the path's end. It includes the surface's relaxation afterwards, and no barrier to it was searched for.", "eV": {"r²SCAN+rVV10": 0.86, "HSE06-D3(BJ)": 0.77, "rev-vdW-DF2": 0.8, "RPBE": -0.34, "ωB97M-V": 0.87}, "agreement": "The slab's 4 methods with dispersion agree on the sign, and span 0.10 eV, or 12% of r²SCAN+rVV10's value. RPBE, without dispersion, has the opposite sign to r²SCAN+rVV10.", "zero_point_term_to_add_eV": {"r²SCAN+rVV10": -0.06}}], "rate_constants": {"about": "log₁₀ of rates in s⁻¹ over one saddle at one site, by harmonic transition-state theory. Each takes its method's energies, and r²SCAN+rVV10's quantum vibrations of the atoms that the zero-point terms cover, with those under 50 cm⁻¹ raised to that. The spread is that of the methods with dispersion. It isn't the whole error, since tunnelling, other paths, anharmonic motion and the other atoms' entropy are left out. None is given where a barrier is too low for the theory, or from a molecule that the method binds by under 3kT. They haven't been checked against measurements, and aren't rates of growth or etching.", "tables": [{"of": "From the surface before the step over the saddle. The products lie above this saddle, so the whole step can be far slower.", "rates": [{"celsius": 100, "log10_per_second": {"r²SCAN+rVV10": 11.9, "HSE06-D3(BJ)": 11.8, "rev-vdW-DF2": null, "RPBE": 11.4, "ωB97M-V": 11.4}}, {"celsius": 200, "log10_per_second": {"r²SCAN+rVV10": 12.1, "HSE06-D3(BJ)": 12.0, "rev-vdW-DF2": null, "RPBE": 11.6, "ωB97M-V": 11.7}}, {"celsius": 300, "log10_per_second": {"r²SCAN+rVV10": 12.1, "HSE06-D3(BJ)": 12.1, "rev-vdW-DF2": null, "RPBE": 11.8, "ωB97M-V": 11.8}}, {"celsius": 400, "log10_per_second": {"r²SCAN+rVV10": 12.2, "HSE06-D3(BJ)": 12.2, "rev-vdW-DF2": null, "RPBE": 11.9, "ωB97M-V": 11.9}}]}, {"of": "Backwards from the path's end over the saddle. The molecule can desorb instead, so this doesn't rank gases by how readily they react.", "rates": [{"celsius": 100, "log10_per_second": {"r²SCAN+rVV10": 11.0, "HSE06-D3(BJ)": 11.1, "rev-vdW-DF2": 10.6, "RPBE": null, "ωB97M-V": 10.2}, "spread_in_decades": 0.9}, {"celsius": 200, "log10_per_second": {"r²SCAN+rVV10": 11.4, "HSE06-D3(BJ)": 11.5, "rev-vdW-DF2": 11.1, "RPBE": null, "ωB97M-V": 10.7}, "spread_in_decades": 0.8}, {"celsius": 300, "log10_per_second": {"r²SCAN+rVV10": 11.6, "HSE06-D3(BJ)": 11.7, "rev-vdW-DF2": 11.4, "RPBE": null, "ωB97M-V": 11.1}, "spread_in_decades": 0.6}, {"celsius": 400, "log10_per_second": {"r²SCAN+rVV10": 11.8, "HSE06-D3(BJ)": 11.9, "rev-vdW-DF2": 11.6, "RPBE": null, "ωB97M-V": 11.4}, "spread_in_decades": 0.5}]}]}, "states": {"about": "All of these are r²SCAN+rVV10's, unless a key names another method. An atom's number is its place in the cell, and a bonded neighbour is any atom within about 1.3 times the sum of the covalent radii, which at a saddle can be a mere contact. Energies count from the surface before the step, with any arriving gas far away. An imaginary wavenumber is from DFT's curvature along a direction that the optimiser's model gave, so its size is a lower limit. Stiff vibrations are the harmonic ones above 1300 cm⁻¹, of the atoms around the reacting bonds alone. A slab's gap and edges are those of the whole thin slab at its k-points, surface states and underside included, so they aren't the material's own. Where a molecule has no bound empty level, its LUMO is a state of its box. The dipole is the whole cell's, and is positive where its positive end is on top.", "in_order": [{"state": "the surface before the step", "is": "a minimum", "energy_eV": 0.0, "lengths_Å": {"H134–N165": 5.79, "O113–H134": 0.96, "H140–O113": 1.89, "Zr154–N165": 2.08, "O121–H140": 0.97}, "bonded_neighbours_Å": {"O113": "H134 0.96, Al109 1.85, Al99 2.02", "O121": "H140 0.97, Al107 1.89, Al100 1.99, Zr154 2.41", "H134": "O113 0.96", "H140": "O121 0.97", "Zr154": "O114 2.05, O121 2.41, O128 2.43, N165 2.08, N174 2.10, N156 2.16, C175 2.88", "N165": "C164 1.44, C166 1.45, Zr154 2.08"}, "bader_charges_e": {"O113": -1.43, "O121": -1.46, "H134": 0.58, "H140": 0.6, "Zr154": 2.52, "N165": -1.23}, "gap_eV": {"r²SCAN+rVV10": 3.58, "HSE06-D3(BJ)": 4.16}, "band_edges_from_the_vacuum_eV": {"r²SCAN+rVV10": {"highest_filled": -4.53, "lowest_empty": -0.95}, "HSE06-D3(BJ)": {"highest_filled": -5.13, "lowest_empty": -0.96}}, "dipole_e_Å": 0.43}, {"state": "the path's start", "is": "a minimum", "energy_eV": 0.14, "lengths_Å": {"H134–N165": 1.72, "O113–H134": 1.02, "H140–O113": 1.8, "Zr154–N165": 2.24, "O121–H140": 0.98}}, {"state": "the saddle", "is": "a saddle", "energy_eV": 0.15, "lengths_Å": {"H134–N165": 1.45, "O113–H134": 1.11, "H140–O113": 1.78, "Zr154–N165": 2.3, "O121–H140": 0.98}, "angles_deg": {"O113–H134–N165": 169, "Zr154–N165–H134": 106}, "imaginary_wavenumber_per_cm": 264, "bonded_neighbours_Å": {"O113": "H134 1.11, Al109 1.82, Al99 1.97", "O121": "H140 0.98, Al107 1.89, Al100 1.99, Zr154 2.33", "H134": "O113 1.11", "H140": "O121 0.98", "Zr154": "O114 2.03, O128 2.31, O121 2.33, N156 2.08, N174 2.11, N165 2.30", "N165": "C166 1.46, C164 1.46, Zr154 2.30"}, "bader_charges_e": {"O113": -1.52, "O121": -1.48, "H134": 0.58, "H140": 0.61, "Zr154": 2.55, "N165": -1.21}, "gap_eV": {"r²SCAN+rVV10": 3.61, "HSE06-D3(BJ)": 4.32}, "dipole_e_Å": 0.53}, {"state": "the path's end", "is": "a minimum", "energy_eV": -0.1, "lengths_Å": {"H134–N165": 1.06, "O113–H134": 1.66, "H140–O113": 1.69, "Zr154–N165": 2.41, "O121–H140": 1.01}, "bonded_neighbours_Å": {"O113": "Al109 1.78, Al99 1.90", "O121": "H140 1.01, Al107 1.90, Al100 2.00, Zr154 2.30", "H134": "N165 1.06", "H140": "O121 1.01", "Zr154": "O114 1.98, O121 2.30, O128 2.31, N156 2.08, N174 2.10, N165 2.41", "N165": "H134 1.06, C166 1.47, C164 1.47, Zr154 2.41"}, "bader_charges_e": {"O113": -1.59, "O121": -1.49, "H134": 0.49, "H140": 0.62, "Zr154": 2.54, "N165": -1.17}, "gap_eV": {"r²SCAN+rVV10": 3.68, "HSE06-D3(BJ)": 4.39}, "dipole_e_Å": 0.83}, {"state": "the surface after the step", "is": "a minimum", "lengths_Å": {"H140–O113": 0.97, "O121–H140": 1.92}, "stiff_vibrations_per_cm": [3664], "bonded_neighbours_Å": {"O113": "H140 0.97, Al109 1.81, Al99 1.94", "O121": "Al107 1.85, Al100 2.03, Zr154 2.03", "H140": "O113 0.97", "Zr154": "O114 1.96, O121 2.03, O128 2.39, N156 2.08, N174 2.09"}, "bader_charges_e": {"O113": -1.47, "O121": -1.52, "H140": 0.58, "Zr154": 2.52}, "gap_eV": {"r²SCAN+rVV10": 3.33, "HSE06-D3(BJ)": 4.13}, "band_edges_from_the_vacuum_eV": {"r²SCAN+rVV10": {"highest_filled": -4.53, "lowest_empty": -1.2}, "HSE06-D3(BJ)": {"highest_filled": -5.14, "lowest_empty": -1.01}}, "dipole_e_Å": 0.51}, {"state": "the leaving gas", "is": "a molecule of C₂H₇N", "lengths_Å": {"H134–N165": 1.01}, "bonded_neighbours_Å": {"H134": "N165 1.01", "N165": "H134 1.01, C164 1.45, C166 1.45"}, "bader_charges_e": {"H134": 0.34, "N165": -1.03}, "homo_lumo_gap_eV": {"r²SCAN+rVV10": 5.14, "HSE06-D3(BJ)": 5.59}}]}, "structures": {"about": "Positions in Å of the reacting groups and the atoms that hold them, with the vacuum along +z. The slab is periodic in its plane, so two bonded atoms may be printed a cell apart. The minima and saddles are r²SCAN+rVV10's.", "the path's start": "Al99 2.67 0.53 11.43; Al100 1.80 5.25 11.29; Al107 -0.89 4.67 11.71; Al109 3.59 3.11 11.70; O113 2.35 2.11 12.59; O114 1.60 6.58 12.64; O121 0.70 4.28 12.63; O128 3.26 4.66 12.63; H134 2.34 2.38 13.57; H140 1.08 3.38 12.56; Zr154 1.87 5.43 14.32; N156 0.45 6.16 15.64; C164 0.79 2.71 15.49; N165 2.03 3.30 15.00; C166 3.14 2.79 15.78; H167 -0.08 3.15 15.00; H168 0.66 2.85 16.58; H169 0.75 1.62 15.31; H170 4.09 3.14 15.38; H171 3.09 3.09 16.84; H172 3.17 1.68 15.76; N174 3.53 6.33 15.26", "the saddle": "Al99 2.66 0.54 11.45; Al100 1.80 5.25 11.28; Al107 -0.89 4.67 11.71; Al109 3.58 3.10 11.71; O113 2.35 2.11 12.60; O114 1.60 6.58 12.64; O121 0.71 4.27 12.62; O128 3.26 4.66 12.63; H134 2.29 2.49 13.65; H140 1.09 3.37 12.54; Zr154 1.86 5.42 14.29; N156 0.42 6.06 15.65; C164 0.86 2.62 15.46; N165 2.07 3.21 14.89; C166 3.22 2.78 15.68; H167 -0.02 2.99 14.94; H168 0.75 2.84 16.53; H169 0.86 1.52 15.35; H170 4.14 3.13 15.23; H171 3.19 3.15 16.72; H172 3.27 1.68 15.73; N174 3.51 6.31 15.26", "the path's end": "Al99 2.64 0.58 11.47; Al100 1.81 5.24 11.26; Al107 -0.88 4.66 11.71; Al109 3.54 3.07 11.75; O113 2.30 2.09 12.57; O114 1.59 6.61 12.62; O121 0.74 4.25 12.64; O128 3.24 4.66 12.67; H134 2.16 2.71 14.11; H140 1.17 3.35 12.56; Zr154 1.79 5.50 14.26; N156 0.41 6.17 15.66; C164 0.71 2.71 15.56; N165 1.98 3.22 15.02; C166 3.08 2.84 15.91; H167 -0.11 3.01 14.91; H168 0.53 3.10 16.56; H169 0.72 1.61 15.61; H170 4.03 3.05 15.42; H171 3.04 3.41 16.84; H172 3.05 1.77 16.14; N174 3.46 6.26 15.30"}, "notes_on_the_results": {"doubts": ["This path's product lies 0.5 eV above the lowest that was found in r²SCAN+rVV10, so the rise to it is this path's alone, and the step's may be far lower."]}, "run_times": ["search for the lowest product with the learned potential PET-MAD and D3(BJ), 2 runs (181 to 191 atoms): 882 to 992 s each on 16 vCPUs (AMD EPYC, Intel Xeon).", "first guesses at the step's saddles with the learned potential PET-MAD and D3(BJ), 2 runs (181 to 191 atoms): 1,102 to 1,251 s each on 16 vCPUs (AMD EPYC).", "relaxations with a learned potential, and not DFT, 2 runs (171 to 181 atoms): 14 to 66 s each on one shared H100.", "checks of the proposed structures with the learned potential PET-MAD and D3(BJ), 3 runs (181 to 191 atoms): 115 to 378 s each on 8 vCPUs (AMD EPYC).", "r²SCAN+rVV10 relaxation in our DFT code, with the learned potential PET-MAD choosing the steps, 12 runs (154 to 181 atoms): 34 to 194 s each on 16 vCPUs (AMD EPYC, Intel Xeon).", "r²SCAN+rVV10 single point in our DFT code, with a search for lower electronic states, 17 runs (154 to 181 atoms): 48 to 292 s each on 16 vCPUs (AMD EPYC, AMD EPYC 9755, Intel Xeon).", "r²SCAN+rVV10 relaxation of a molecule in our DFT code, with the learned potential PET-MAD choosing the steps (37 atoms): 56 s on 16 vCPUs (AMD EPYC).", "r²SCAN+rVV10 single point of a molecule in our DFT code, with a search for lower electronic states (37 atoms): 48 s on 16 vCPUs (AMD EPYC).", "search for the step's paths with the learned potential PET-MAD and D3(BJ) (181 atoms): 5,634 s on 16 vCPUs (Intel Xeon).", "searches for saddles and their ends with a learned potential, and not DFT, 3 runs (181 atoms): 24 to 426 s each on one shared H100.", "turning groups about their bonds, with no energies: 4 s on 4 vCPUs (AMD EPYC).", "r²SCAN+rVV10 search for saddles and their ends in our DFT code, with the learned potential PET-MAD choosing the steps (181 atoms): 996 s on 16 vCPUs (AMD EPYC).", "r²SCAN+rVV10 relaxation of a molecule in our DFT code, with the learned potential PET-MAD choosing the steps, 2 runs (10 atoms): 25 to 62 s each on 8 vCPUs (AMD EPYC, Intel Xeon).", "r²SCAN+rVV10 single point of a molecule in our DFT code, with a search for lower electronic states, 2 runs (10 atoms): 27 to 61 s each on 8 vCPUs (AMD EPYC, Intel Xeon).", "rev-vdW-DF2 single point in our DFT code, with a search for lower electronic states, 2 runs (171 to 181 atoms): 52 to 59 s each on 16 vCPUs (AMD EPYC).", "RPBE single point in our DFT code, with a search for lower electronic states, 2 runs (171 to 181 atoms): 44 to 133 s each on 16 vCPUs (AMD EPYC, Intel Xeon).", "HSE06-D3(BJ) single point in our DFT code, with a search for lower electronic states, 2 runs (171 to 181 atoms): 193 to 763 s each on 16 vCPUs (AMD EPYC, Intel Xeon).", "ωB97M-V single point in our DFT code, with a search for lower electronic states, 2 runs (171 to 181 atoms): 556 to 697 s each on 16 vCPUs (AMD EPYC).", "rev-vdW-DF2 single point of a molecule in our DFT code, with a search for lower electronic states (10 atoms): 14 s on 8 vCPUs (AMD EPYC).", "RPBE single point of a molecule in our DFT code, with a search for lower electronic states (10 atoms): 7 s on 8 vCPUs (AMD EPYC).", "HSE06-D3(BJ) single point of a molecule in our DFT code, with a search for lower electronic states (10 atoms): 16 s on 8 vCPUs (AMD EPYC).", "ωB97M-V single point of a molecule in our DFT code, with a search for lower electronic states (10 atoms): 42 s on 8 vCPUs (AMD EPYC).", "rev-vdW-DF2 single points on 3 structures in our DFT code, with a search for lower electronic states (181 atoms): 437 s on 16 vCPUs (Intel Xeon).", "RPBE single points on 3 structures in our DFT code, with a search for lower electronic states (181 atoms): 96 s on 16 vCPUs (AMD EPYC).", "HSE06-D3(BJ) single points on 3 structures in our DFT code, with a search for lower electronic states (181 atoms): 885 s on 16 vCPUs (Intel Xeon).", "ωB97M-V single points on 3 structures in our DFT code, with a search for lower electronic states (181 atoms): 5,905 s on 16 vCPUs (Intel Xeon).", "r²SCAN+rVV10 force constants by finite differences in our DFT code, 4 runs (171 to 181 atoms): 846 to 1,736 s each on 16 vCPUs (AMD EPYC, Intel Xeon).", "r²SCAN+rVV10 force constants by finite differences in our DFT code (10 atoms): 151 s on 8 vCPUs (AMD EPYC)."]}